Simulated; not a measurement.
{"formula": "Cu2TiTe3", "space_group": "C2/m", "property": "surface energy and work function", "of": {"face": "(0 1 0)", "termination": "Cu2TiTe3, with Cu2TiTe3 at 2.00 Å beneath it as cut"}, "method": {"name": "r²SCAN on a slab", "program": "dft", "known_error": "In our r²SCAN tests, work functions were 0.2 eV too low on average and up to 0.7 (37 faces of 16 crystals), and five elements' mean surface energies within 21% of measurement; compounds' are untested."}, "notes": ["The surface stress is rough: in our test on one face of a metal, it went from 0.8 to 1.9 N/m with the mesh and the thickness.", "The cut breaks 5.6 Cu–Te (2.57 to 2.66 Å), 5.6 Ti–Te (2.76 to 2.95 Å), 2.8 Cu–Ti (2.97 Å) and 1.4 Cu–Cu (2.60 Å) bonds per nm², for the two new faces together.", "The slab is bare and stoichiometric. A learned potential (PET-OMat) chose its cut and starting positions, from which r²SCAN relaxed it. A reconstruction may have been missed, and no other thickness was tried.", "The values leave out spin–orbit coupling.", "The remaining notes are on the crystal's structure and ground state.", "r²SCAN puts Cu's and Ag's filled d levels too high, so such a compound's gap is typically 0.6 to 1.1 eV too narrow, and can close."], "caution": "Some of these results are doubtful; see the notes after them.", "structure": {"cell": {"a": 19.987, "b": 4.003, "c": 7.179, "beta": 97.69}, "sites": [["Cu", "4i", 0.0456, 0, 0.1521], ["Cu", "4i", 0.2852, 0, 0.575], ["Ti", "4i", 0.3537, 0, 0.9393], ["Te", "4i", 0.0859, 0, 0.8317], ["Te", "4i", 0.2481, 0, 0.2117], ["Te", "4i", 0.4158, 0, 0.6369]], "relaxed_in": "r²SCAN", "starting_structure": "a measured one from the Crystallography Open Database", "slab": {"atoms": 72, "thickness_A": 12.0, "surface_cell": {"a": 7.18, "b": 19.99, "gamma": 97.7}}}, "values": {"surface_energy_J_per_m2": 0.44, "work_function_eV": null, "tensile_surface_stress_averaged_over_directions_N_per_m": 0.0, "outer_atoms_move_out_from_slab_middle_A": {"Cu": -0.39, "Te": {"least": 0.1, "greatest": 0.59}, "Ti": -0.61}}, "ground_state": {"method": "r²SCAN", "program": "dft", "energy_above_hull_meV_per_atom": 0, "magnetic_order": "none"}, "notes_on_the_results": {"notes": ["The crystal has next to no gap, but the slab has one of 0.30 eV, and its Fermi level is taken at the middle of that. So its levels are unreliable, and aren't given as values.", "Relaxing moves Te atoms by up to 1.1 Å, so the values are of a face that has rearranged, and may no longer end as it was cut.", "The remaining notes are on the crystal's structure and ground state.", "Spin–orbit coupling takes the ground state's density of states at the Fermi level from 0.03 to 0.06 per eV per atom."]}, "run_times": {"this_property": ["The learned potential PET-OMat, first guess at the structure, which DFT may not use (12 atoms): 10 s on 4 vCPUs (AMD EPYC).", "The learned potential PET-OMat, screening and relaxations of candidate slabs, 3 runs (at most 112 atoms): from 45 s (1 face) to 4.8 min (14 faces) on 16 vCPUs (AMD EPYC), summing to 6.5 min.", "r²SCAN relaxation in a fixed cell, 3 runs (cell with vacuum, 6 steps): from 48 s (24 atoms, 54 k-points) to 2.6 min (72 atoms, 12 k-points) on 16 vCPUs (AMD EPYC), summing to 4.3 min.", "r²SCAN single point, 6 runs: from 45 s (24 atoms, 112 k-points, cell with vacuum) to 2.1 min (72 atoms, 24 k-points, cell with vacuum) on 16 vCPUs (AMD EPYC), summing to 7.1 min.", "r²SCAN single point with band energies, 2 runs (cell with vacuum): 72 s (24 atoms, 70 k-points, bands at 24 k-points) and 3.1 min (72 atoms, 24 k-points, bands at 11 k-points) on 16 vCPUs (AMD EPYC).", "Together these used 5.9 vCPU-hours.", "These runs were for 3 cuts of its faces together."]}}